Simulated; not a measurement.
{"formula": "K3SbS4", "space_group": "Cmc2_1", "property": "the optical frequencies, with the atoms that move in each", "method": {"name": "lattice dynamics at Γ, starting from the crystal as relaxed in vdW-DF-cx", "program": "VASP 6.6.1", "run_in": "vdW-DF-cx", "as_run": ["VASP calculated the vibrations at Γ from displacements in vdW-DF-cx, for the relaxed crystal."], "in_general": "The harmonic frequencies at the zone centre of the primitive cell are calculated in the ground state's own method and magnetic order, for a metal or an insulator. They leave out the longitudinal shift, anharmonicity and the rest of the zone, so they can't show that a crystal is stable. Against 15 or more crystals' measurements, r²SCAN's and HSE06's highest frequency was typically 2 or 3% off, more if soft. Our DFT code gives the force constants, or VASP the forces on displaced atoms, from which our own scripts take them. The scripts impose the crystal's symmetry and the acoustic sum rule, and find the modes."}, "notes": ["VASP calculated the vibrations at Γ from displacements in vdW-DF-cx, for the relaxed crystal."], "values": {"lowest_optical_vibration_at_Γ_in_cm⁻¹": 26, "highest_vibration_at_Γ_without_the_longitudinal_shift_in_cm⁻¹": 360}, "structure": {"cell": {"a": 10.596, "b": 11.231, "c": 7.658}, "sites": [["K", "4a", 0, 0.2068, 0], ["K", "8b", 0.2262, 0.4727, 0.0118], ["Sb", "4a", 0, 0.2548, 0.5007], ["S", "4a", 0, 0.0694, 0.3516], ["S", "4a", 0, 0.4132, 0.2959], ["S", "8b", 0.1819, 0.2687, 0.6789]], "relaxed_in": "vdW-DF-cx", "starting_structure": "a measured one from the Crystallography Open Database"}, "notes_on_the_results": {"notes": ["Optical vibrations at Γ in cm⁻¹, each with the element that has the largest share of its kinetic energy: 26 (76% K), 44 (59% K), 47 (80% K), 55 (45% Sb), 58 (39% K), 59 (46% Sb), 68 (80% K), 81 (72% K), 81 (80% K), 84 (57% K), 85 (57% K), 93 (58% K), 106 (82% K), 113 (86% K), 114 (82% K), 130 (52% K), 131 (50% K), 133 (82% S), 134 (64% K), 140 (60% S), 144 (60% S), 146 (79% K), 146 (88% K), 147 (58% S), 148 (82% K), 151 (59% S), 154 (50% S), 173 (97% S), 174 (99% S), 174 (96% S), 175 (95% S), 189 (70% S), 191 (72% S), 191 (71% S), 191 (85% S), 196 (76% S), 196 (79% S), 334 (98% S), 335 (99% S), 346 (77% S), 349 (76% S), 351 (76% S), 355 (73% S), 358 (72% S), 360 (72% S). In a polar crystal these are the transverse frequencies.", "Each element's frequency in cm⁻¹, if one of its atoms moved in every primitive cell, all in step, with the other atoms held, as a root mean square over sites and directions: K 115, Sb 197 and S 221. The root mean square of all the frequencies at Γ, with the three acoustic ones as zero, is 185 cm⁻¹."]}, "run_times": {"this_calculation": ["VASP, vdW-DF-cx forces in one displaced cell for Γ phonons, 28 runs (16 atoms, 32 k-points): 3.7 to 36 min each on 16 vCPUs, summing to 3.9 h."]}}